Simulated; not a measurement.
{"material": "amorphous In₂O₃", "defect": "S in place of O", "method": "These results are calculated by density functional theory, in the hybrid HSE06 unless a key names another functional. The film is modelled by 6 periodic cells, with no surface, which were chosen from 8 for a low energy and a wide gap. First the learned potential PET-MAD-S 1.6 quenched them from the melt at about 60 K/ps, with springs to keep hot anions from pairing. r²SCAN then aged each by keeping whichever of over 100 local disturbances lowered it, and r²SCAN+rVV10 relaxed it to zero stress. Plain r²SCAN then relaxed its atoms once more. Each site is a random O atom of a cell. The film only relaxes about the defect, and isn't melted or annealed with it, so an impurity that was there during growth may be bonded otherwise. Our plane-wave PAW DFT code relaxed each charge at fixed volume and spin, first in r²SCAN (500 eV) from distorted starts and from the neighbouring charges' structures, and then in HSE06 (450 eV) from the best of those, at the k-point (¼, ¼, ¼), with Γ too for the band edges. Spin–orbit coupling and zero-point motion are left out. Charged cells have Kumagai and Oba's correction, and vertical levels that of Gake et al., both in our own code, with the film's dielectric constants from perturbation theory in r²SCAN, at Γ in one to three of its cells.", "known_error": "In our tests, mostly on vacancies, H and main-group guests in oxides and nitrides, a site's thermodynamic level in HSE06 moved by 0.05 eV in VASP at the same structures (root mean square), by 0.2 in a cell four times as large, and by 0.2 with 60% more starts, which moved a mean of six sites by 0.1. Most hardly moved, and a few by 1 eV or more. Those starts moved HSE06's vertical levels by 0.4 eV, and formation energies in both HSE06 and r²SCAN by 0.2, apart from two sites in Si₃N₄. Where we compared them, HSE06's gaps of such cells lay from about 1.5 eV under measured ones (SiO₂ and AlN) to about 1 over (Nb₂O₅), so whether a level near an edge is in a real film's gap isn't settled.", "check_against_measurements": "In HSE06, eleven vertical levels in amorphous oxides were 0.9 eV from measured absorption, photoemission and detrapping energies (root mean square), which misses our bar of 0.6, though an absorption also has the attraction that these leave out. The error in a change was 1.2 eV, against 2.1 for predicting none. HSE06's thermodynamic levels in two silicate glasses failed against redox potentials in melts: under 80% of pairs were in order, and changes were worse than predicting none. A melt compensates each charge and these cells don't, and the errors follow the defect's charge, by about 1 eV for each unit.", "definitions": "A level is the Fermi level at which two relaxed charges are equal in energy, whatever barrier lies between them. A vertical level keeps the atoms of its first charge, and has no attraction between electron and hole. Each method's edges are its own highest filled and lowest empty levels of the same cell with nothing added. They can be tail states, and they and the film's own traps can lie on the miscoordinated atoms that a fast quench leaves. U is the level at which a charge gains an electron less that at which it loses one. It is given only at sites where every carrier is on or beside the defect, so its mean needn't be the difference of the mean levels. A carrier counts as spread if under about half of it lies in a sphere of 15 atoms' volume. So small a cell can't hold a shallow, hydrogen-like state. A state with no unpaired electron is spin-restricted. Each method has its own state of each charge, which is the lowest that it found, except that one with a spread carrier has to be 0.7 eV lower to count, and one with a carrier trapped elsewhere 0.5 eV. Charges that weren't tried can be lower, as the film itself can trap further carriers. A bond is any contact within 0.45 Å of the covalent radii's sum that no third atom bridges at over 80°. Formation energies have the Fermi level at the method's own valence edge, and exchange atoms with orthorhombic S₈ and O₂ molecules. They leave out what the glass itself gained, where undoing the defect shows a gain. An atom's spin or share is that in its Voronoi cell.", "charges_tried": ["+2", "+1", "0", "−1"], "site": "6 of 6", "place_angstrom": [5.13, 8.39, 9.74], "bonds_of_the_O_that_was_there_in_r2scan": "In at 2.11, In at 2.12, In at 2.13, In at 2.22 Å", "the_host_cells_atoms_by_number_of_bonds_in_r2scan": {"In": {"4": 2, "5": 14, "6": 26}, "O": {"3": 18, "4": 45}}, "structure_before_relaxing_made_from_the_r2scan_host": {"lattice_angstrom": [[11.259, -0.035, -0.654], [-0.027, 11.028, 0.091], [-0.638, 0.089, 11.024]], "positions_angstrom": {"In1": [0.72, 10.88, 9.2], "In2": [7.15, 8.45, 10.65], "In3": [4.49, 6.58, 10.65], "In4": [0.12, 1.04, 3.7], "In5": [6.17, 4.48, 4.5], "In6": [6.63, -0.08, 4.91], "In7": [7.61, 6.42, 7.94], "In8": [10.41, 7.83, 2.29], "In9": [1.18, 4.99, 9.66], "In10": [8.27, 10.17, 2.39], "In11": [10.81, 8.02, 9.07], "In12": [3.63, 9.6, 10.62], "In13": [7.71, 7.74, 4.87], "In14": [8.23, 2.53, 2.06], "In15": [1.79, 7.67, 4.61], "In16": [1.99, 6.27, 1.59], "In17": [2.97, 4.67, 5.1], "In18": [6.49, 0.82, 10.46], "In19": [0.87, 2.53, 6.79], "In20": [9.32, 2.75, 8.66], "In21": [5.06, 8.12, 2.64], "In22": [4.71, 7.29, 5.83], "In23": [-0.7, 5.95, 6.53], "In24": [1.87, 10.05, 2.02], "In25": [1.62, 2.41, 0.79], "In26": [3.01, 10.61, 6.04], "In27": [4.08, 4.63, 8.11], "In28": [4.63, 3.55, 1.15], "In29": [5.5, 9.62, 8.06], "In30": [9.04, 2.07, 5.19], "In31": [2.17, 7.76, 7.84], "In32": [10.31, 10.77, -0.1], "In33": [6.56, 4.09, 10.12], "In34": [7.63, 5.96, 1.83], "In35": [10.71, 9.65, 5.24], "In36": [3.25, 1.99, 3.69], "In37": [8.71, 10.1, 7.73], "In38": [10.16, 5.12, -0.29], "In39": [6.27, 1.98, 7.12], "In40": [0.11, 4.35, 3.65], "In41": [3.28, 1.84, 8.97], "In42": [5.28, 0.47, 1.94], "O43": [10.8, 5.76, 1.65], "O44": [1.98, 3.65, 8.28], "O45": [2.46, 2.71, 5.44], "O46": [6.4, 7.57, 1.16], "O47": [0.03, 9.66, 11.04], "O48": [4.36, 3.42, 9.99], "O49": [8.71, 8.06, 8.79], "O50": [2.01, 0.73, 7.52], "O51": [0.33, 6.61, 8.25], "O52": [1.97, 5.71, 3.6], "O53": [1.72, 1.25, 10.27], "O54": [8.78, 3.69, 0.42], "O55": [10.75, 9.52, 7.48], "O56": [9.86, 0.67, 8.89], "O57": [3.73, 7.26, 1.06], "O58": [8.85, 0.79, 0.81], "O59": [7.88, 0.71, 6.55], "O60": [6.47, 7.98, 6.83], "O61": [3.58, 1.78, 1.6], "O62": [7.17, 2.28, 9.05], "O63": [5.83, 5.66, 8.89], "O64": [2.01, 9.12, 9.42], "O65": [6.0, 6.63, 4.13], "O66": [10.35, 10.03, 3.13], "O67": [0.6, 0.63, 1.64], "O68": [1.29, 2.82, 2.88], "O69": [7.2, 10.22, 9.25], "O70": [0.07, 6.41, 10.91], "O71": [4.99, 0.82, 3.92], "O72": [8.54, 7.45, 2.99], "O73": [7.96, 0.91, 3.56], "O74": [4.39, 3.87, 3.46], "O75": [1.46, 9.16, 6.14], "O76": [-1.11, 3.02, 7.43], "O77": [10.92, 0.86, 5.14], "O78": [4.58, 0.19, 9.49], "O79": [11.7, 4.45, 5.03], "O80": [3.84, 8.84, 7.1], "O81": [8.66, 9.43, 5.66], "O82": [3.89, 9.91, 1.58], "O83": [-0.4, 3.61, 10.58], "O84": [6.63, 9.36, 3.66], "O85": [3.76, 8.4, 4.26], "O86": [5.19, 0.07, 6.49], "O87": [10.0, 2.68, 3.29], "O88": [10.95, 7.44, 4.43], "O89": [6.58, 10.27, 0.96], "O90": [7.65, 4.31, 3.07], "O91": [8.5, 6.41, -0.04], "O92": [9.36, 9.09, 0.81], "O93": [2.63, 6.5, 6.2], "O94": [7.21, 3.11, 5.65], "O95": [1.22, 8.18, 2.58], "O96": [2.67, 4.4, 0.62], "O97": [8.54, 6.17, 6.06], "O98": [4.43, 2.69, 7.41], "O99": [2.13, 0.1, 3.97], "O100": [6.36, 2.08, 1.05], "O101": [3.0, 6.17, 9.16], "O102": [8.54, 4.75, 8.85], "O103": [4.83, 5.14, 6.11], "O104": [6.05, 4.98, 0.72], "S105": [5.13, 8.39, 9.74]}}, "gap_in_hse06_ev": 1.91, "gap_in_r2scan_ev": 0.88, "levels": [{"charges": "+2/+1", "above_valence_edge_in_hse06_ev": 2.31, "below_conduction_edge_in_hse06_ev": -0.39, "above_valence_edge_in_r2scan_ev": 1.35, "notes_on_hse06": ["Here it lies above the conduction edge, so charge +1 is at best metastable."]}, {"charges": "+1/0", "above_valence_edge_in_hse06_ev": 0.99, "below_conduction_edge_in_hse06_ev": 0.92, "above_valence_edge_in_r2scan_ev": 0.32}, {"charges": "0/−1", "above_valence_edge_in_hse06_ev": null, "below_conduction_edge_in_hse06_ev": null, "notes_on_hse06": ["Here there is no value, as a carrier is spread over the cell at charge −1."]}, {"charges": "+2/0", "above_valence_edge_in_hse06_ev": 1.65, "below_conduction_edge_in_hse06_ev": 0.26, "above_valence_edge_in_r2scan_ev": 0.84}], "vertical_levels": [{"from_charge": "+1", "to_charge": "+2", "above_valence_edge_in_hse06_ev": -0.45, "below_conduction_edge_in_hse06_ev": 2.36, "notes_on_hse06": ["Here it lies within the valence band."]}, {"from_charge": "+1", "to_charge": "0", "above_valence_edge_in_hse06_ev": 2.48, "below_conduction_edge_in_hse06_ev": -0.57, "notes_on_hse06": ["Here it lies within the conduction band."]}], "u_by_charge_in_hse06_ev": {"+1": -1.31}, "states_in_hse06": [{"charge": "+2", "unpaired_electrons": 0, "carriers": "on or beside the defect", "lowest_of_the_charges_tried_at_fermi_levels": "below 1.65 eV", "formation_energy_in_r2scan_ev": 1.88, "correction_included_in_hse06_ev": 0.59, "bonds_of_the_added_S": "O at 1.63, In at 2.47, In at 2.53, In at 2.62 Å", "new_bonds_between_anions": ["O46–S105 at 1.63 Å"], "unpaired_electrons_tried_in_either_method": [0, 2], "starts": {"HSE06": 1, "r²SCAN": 11}, "largest_force_ev_per_angstrom": 0.006, "relaxed_positions_of_atoms_that_moved_over_0.15_angstrom": {"In2": [7.64, 8.35, 10.34], "In3": [3.69, 6.18, 10.94], "In7": [7.7, 6.28, 7.84], "In9": [1.04, 4.92, 9.59], "In12": [3.29, 10.02, 10.56], "In16": [1.78, 6.21, 1.73], "In21": [4.9, 8.24, 2.82], "In28": [4.71, 3.55, 1.35], "In33": [6.42, 4.06, 10.24], "In34": [7.51, 6.06, 1.85], "O44": [1.89, 3.5, 8.36], "O46": [6.27, 7.88, 1.2], "O49": [8.84, 7.95, 8.68], "O53": [1.98, 0.9, 10.34], "O57": [3.6, 7.15, 1.53], "O63": [6.04, 5.44, 8.74], "O64": [1.88, 9.02, 9.44], "O76": [-1.14, 2.79, 7.48], "O79": [11.5, 4.41, 5.11], "O80": [3.91, 8.74, 7.42], "O83": [-0.29, 3.49, 10.65], "O85": [3.72, 8.58, 4.52], "O89": [6.6, 10.43, 1.01], "O96": [2.83, 4.56, 0.59], "O97": [8.45, 6.14, 5.91], "O101": [2.9, 6.05, 9.06], "O102": [8.95, 4.84, 8.75], "O104": [5.94, 5.11, 0.78], "S105": [5.14, 8.16, 10.68]}}, {"charge": "+1", "unpaired_electrons": 1, "carriers": "on or beside the defect", "formation_energy_in_r2scan_ev": 3.22, "correction_included_in_hse06_ev": 0.18, "bonds_of_the_added_S": "In at 2.45, In at 2.48, In at 2.54, In at 2.58 Å", "atoms_with_most_spin": [{"atom": "O46", "spin": 0.6, "from_the_added_atom_angstrom": 2.4, "bonds": "In at 2.12, In at 2.16, In at 2.44 Å"}, {"atom": "S105", "spin": 0.28}], "unpaired_electrons_tried_in_either_method": [1], "starts": {"HSE06": 1, "r²SCAN": 13}, "largest_force_ev_per_angstrom": 0.027, "relaxed_positions_of_atoms_that_moved_over_0.15_angstrom": {"In2": [7.45, 8.35, 10.51], "In3": [3.78, 6.27, 10.92], "In7": [7.71, 6.32, 7.89], "In12": [3.34, 10.02, 10.54], "In16": [1.81, 6.22, 1.7], "In25": [1.69, 2.27, 0.79], "In28": [4.68, 3.56, 1.3], "In33": [6.43, 4.04, 10.24], "O44": [1.87, 3.51, 8.35], "O46": [6.5, 7.82, 1.28], "O53": [1.95, 0.93, 10.34], "O57": [3.61, 7.21, 1.45], "O63": [6.07, 5.4, 8.73], "O76": [-1.15, 2.82, 7.47], "O78": [4.66, 0.28, 9.4], "O79": [11.53, 4.41, 5.1], "O83": [-0.27, 3.49, 10.66], "O89": [6.6, 10.43, 1.01], "O96": [2.86, 4.6, 0.57], "O101": [2.91, 6.06, 9.05], "O102": [8.98, 4.85, 8.75], "O104": [5.95, 5.1, 0.75], "S105": [5.03, 8.18, 10.05]}}, {"charge": "0", "unpaired_electrons": 0, "lowest_of_the_charges_tried_at_fermi_levels": "above 1.65 eV", "formation_energy_in_r2scan_ev": 3.55, "bonds_of_the_added_S": "In at 2.43, In at 2.44, In at 2.46, In at 2.49 Å", "unpaired_electrons_tried_in_either_method": [0], "starts": {"HSE06": 1, "r²SCAN": 9}, "largest_force_ev_per_angstrom": 0.025, "relaxed_positions_of_atoms_that_moved_over_0.15_angstrom": {"In2": [7.34, 8.31, 10.53], "In3": [4.07, 6.51, 11.02], "In6": [6.57, 0.05, 4.83], "In7": [7.69, 6.3, 7.86], "In12": [3.86, 9.72, 10.55], "In16": [1.79, 6.14, 1.71], "In24": [1.87, 9.85, 1.76], "In29": [5.58, 9.81, 7.84], "In33": [6.42, 4.0, 10.23], "In34": [7.46, 6.08, 1.93], "O46": [6.21, 7.61, 1.2], "O52": [1.91, 5.67, 3.74], "O54": [8.8, 3.54, 0.26], "O57": [3.5, 7.22, 1.4], "O63": [6.08, 5.28, 8.66], "O64": [2.15, 9.18, 9.47], "O71": [5.03, 0.95, 3.8], "O76": [-1.15, 2.8, 7.47], "O78": [4.68, 0.28, 9.35], "O79": [11.51, 4.4, 5.11], "O86": [5.12, 0.22, 6.37], "O91": [8.52, 6.33, 0.14], "O102": [8.96, 4.88, 8.74], "S105": [5.2, 7.95, 9.42]}}, {"charge": "−1", "unpaired_electrons": 1, "carriers": "some spread over the cell", "bonds_of_the_added_S": "In at 2.43, In at 2.44, In at 2.46, In at 2.49 Å", "atoms_with_most_spin": [{"atom": "In24", "spin": 0.02, "from_the_added_atom_angstrom": 5.6, "bonds": "O at 2.05, O at 2.06, O at 2.09, O at 2.27, O at 2.51 Å"}], "unpaired_electrons_tried_in_either_method": [1], "starts": {"HSE06": 3, "r²SCAN": 11}, "largest_force_ev_per_angstrom": 0.027, "relaxed_positions_of_atoms_that_moved_over_0.15_angstrom": {"In2": [7.32, 8.33, 10.55], "In3": [4.09, 6.51, 11.02], "In6": [6.58, 0.04, 4.83], "In12": [3.79, 9.74, 10.53], "In16": [1.8, 6.16, 1.7], "In24": [1.87, 9.93, 1.88], "In29": [5.58, 9.82, 7.84], "In33": [6.43, 4.01, 10.22], "In34": [7.48, 6.06, 1.91], "O46": [6.24, 7.6, 1.2], "O54": [8.8, 3.57, 0.28], "O57": [3.54, 7.2, 1.42], "O63": [6.07, 5.31, 8.66], "O71": [5.02, 0.92, 3.79], "O76": [-1.15, 2.84, 7.46], "O78": [4.67, 0.29, 9.37], "O79": [11.56, 4.42, 5.1], "O86": [5.12, 0.23, 6.37], "O91": [8.52, 6.34, 0.11], "O102": [8.94, 4.88, 8.74], "S105": [5.18, 7.98, 9.43]}}]}